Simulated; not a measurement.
{"formula": "MgCoFe2Ti3(PO4)6", "space_group": "P1", "property": "magnetic ground state among collinear orders", "method": {"name": "r²SCAN+U (U = 2.3 eV on Co, 2.5 eV on Fe and 1.4 eV on Ti)", "program": "dft", "known_error": "On oxides and halides with a U in our tests, it told rightly whether a magnet has a net moment or is an antiferromagnet in 158 of 184, missed measured ordered moments by 0.3 μB on average, and gave an order to 10 of 11 that really have none. Its competing phases and elements may have used any of our builds. Put on one zero, their energies agreed within 0.13 meV per atom in nine of ten, but about one magnetic run in fifty ended in another state."}, "notes": ["The moments are spins alone, and a site's is that within a sphere whose radius is about 0.4 of its atom's shortest bond.", "A label such as Fe1 counts that element's sites, in the structure's order.", "In our tests on oxides, the gap in r²SCAN with a U missed measured ones by 0.5 eV on average, and was about as often too wide as too narrow."], "caution": "Some of these results are doubtful; see the notes after them.", "structure": {"cell": {"a": 8.421, "b": 8.556, "c": 8.515, "alpha": 61.48, "beta": 62.25, "gamma": 61.48}, "sites": [["Mg", "1a", 0.0011, 0.0008, 0.005], ["Co", "1a", 0.339, 0.3653, 0.3705], ["Fe", "1a", 0.4793, 0.5192, 0.5171], ["Fe", "1a", 0.7304, 0.3901, 0.1398], ["Ti", "1a", 0.1419, 0.1584, 0.1547], ["Ti", "1a", 0.6319, 0.6627, 0.6386], ["Ti", "1a", 0.8472, 0.876, 0.8536], ["P", "1a", 0.036, 0.4759, 0.7487], ["P", "1a", 0.2358, 0.975, 0.5598], ["P", "1a", 0.4492, 0.7753, 0.0367], ["P", "1a", 0.552, 0.2678, 0.9588], ["P", "1a", 0.7402, 0.0589, 0.4558], ["P", "1a", 0.9329, 0.5637, 0.2492], ["O", "1a", 0.0329, 0.2887, 0.9202], ["O", "1a", 0.0779, 0.9474, 0.755], ["O", "1a", 0.1019, 0.5053, 0.3044], ["O", "1a", 0.1596, 0.0302, 0.4016], ["O", "1a", 0.2337, 0.4603, 0.6046], ["O", "1a", 0.2491, 0.9218, 0.0688], ["O", "1a", 0.3013, 0.1212, 0.5371], ["O", "1a", 0.3826, 0.2101, 0.0201], ["O", "1a", 0.3889, 0.7794, 0.5677], ["O", "1a", 0.4718, 0.6052, 0.2194], ["O", "1a", 0.4894, 0.7076, 0.8835], ["O", "1a", 0.5415, 0.3278, 0.108], ["O", "1a", 0.5568, 0.4245, 0.7668], ["O", "1a", 0.5942, 0.2601, 0.4394], ["O", "1a", 0.6016, 0.8591, 0.9809], ["O", "1a", 0.6726, 0.91, 0.4875], ["O", "1a", 0.7451, 0.1047, 0.9345], ["O", "1a", 0.7388, 0.5849, 0.4059], ["O", "1a", 0.8171, 0.0048, 0.6125], ["O", "1a", 0.8858, 0.5163, 0.6723], ["O", "1a", 0.8922, 0.0863, 0.255], ["O", "1a", 0.9199, 0.7597, 0.091], ["O", "1a", 0.9464, 0.417, 0.1816], ["O", "1a", 0.9769, 0.6368, 0.8215]], "relaxed_in": "r²SCAN+U (U = 2.3 eV on Co, 2.5 eV on Fe and 1.4 eV on Ti)", "starting_structure": "a calculated one from the Materials Project"}, "values": {"magnetic_order": "ferrimagnetic", "kind_of_order_is_decided_in_this_method": false, "net_moment_μB_per_formula_unit": 9.0, "magnetisation_T": 0.23, "site_moments_μB": {"Co": 2.59, "Fe1": 3.47, "Fe2": 3.43, "Ti1": -0.68, "Ti2": -0.65, "Ti3": -0.04, "O5": 0.05, "O7": 0.03, "O10": 0.06, "O12": 0.04, "O14": 0.06}, "list_of_orders": [{"order": "spins opposed in all of the Fe1–Ti2 pairs at 2.89 Å, all of the Fe2–Ti2 pairs at 4.01 Å, none of the Co–Ti1 pairs at 4.23 Å and all of the Fe1–Ti1 pairs at 4.96 Å", "energy_meV_per_magnetic_atom": -6.7}, {"order": "spins opposed in all of the Fe1–Ti2 pairs at 2.89 Å, all of the Fe2–Ti2 pairs at 4.01 Å, all of the Co–Ti1 pairs at 4.23 Å and none of the Fe1–Ti1 pairs at 4.96 Å", "energy_meV_per_magnetic_atom": -6.7}, {"order": "spins opposed in all of the Fe1–Ti2 pairs at 2.89 Å, none of the Fe2–Ti2 pairs at 4.01 Å, all of the Co–Ti1 pairs at 4.23 Å and none of the Fe1–Ti1 pairs at 4.96 Å", "energy_meV_per_magnetic_atom": -6.6}, {"order": "the ground state's order (spins opposed in all of the Fe1–Ti2 pairs at 2.89 Å, all of the Fe2–Ti2 pairs at 4.01 Å, all of the Co–Ti1 pairs at 4.23 Å and all of the Fe1–Ti1 pairs at 4.96 Å)", "energy_meV_per_magnetic_atom": -6.3}, {"order": "parallel spins", "energy_meV_per_magnetic_atom": 0}]}, "ground_state": {"method": "r²SCAN+U", "program": "dft", "energy_above_hull_meV_per_atom": 50}, "notes_on_the_results": {"notes": ["By their coarse meshes of k-points, the list's energies can be several meV off.", "The lowest calculated mixture of competing phases rests on the fitted energy of Co, with which that metal's compounds are usually off by 0.1 eV for each of its atoms, and seldom by over 0.3. Alloys and other metal-rich compounds of Co are left out in r²SCAN+U, and one of them might lower the mixture.", "The magnetic order is undecided, since the lowest states are too close to rank with confidence. One of them has opposed spins and no net moment, and the values are for another. Spins are opposed in all of the Fe1–Ti2 pairs at 2.86 Å and in none of the Co–Fe2 pairs at 3.00 Å.", "No state is clearly lower than this one, of those found from 65 collinear starts. The list's distances and energies, per magnetic atom, are from rougher runs with fewer k-points, on the structure relaxed from parallel spins. With the two compared states relaxed and with the full k-points, this state lies 7.5 meV per magnetic atom below parallel spins. The list leaves out further states, from −6.5 up. The atoms that count as magnetic here are all of the Co, all of the Fe and 2/3 of the Ti.", "The electrons with a U may settle in several states, and this is the lowest that a search found in this cell."]}}